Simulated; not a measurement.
{"formula": "TiFeNiSn", "space_group": "F-43m", "property": "magnetocrystalline anisotropy and orbital moments", "method": {"name": "r²SCAN with spin–orbit coupling, in the projected form, by second variation, summed by tetrahedra", "program": "dft", "known_error": "On 20 ferromagnetic metals in our tests, given their measured structures and orders, it had the measured easy direction for 16 and the anisotropy constant within a factor of two for 10, but another order can reverse its sign. r²SCAN has no unique form for spins that can tilt. On 60 random magnets with small cells, in the DFT code but with smearing, older PAW data and coarser k-meshes, the spin–orbit part in its multicollinear form, which we trust less, differed from the projected form's by a median of 21%, and had the other sign for 6. In the projected form, second variation came within 10% of self-consistent runs for 56 of the 58 of those that had both."}, "notes": ["The anisotropy is for 0 K, and includes the dipolar energy. We haven't tested the orbital moments against measurements.", "The remaining notes are on the crystal's structure and ground state.", "r²SCAN puts the magnetic metals Cr, Fe and Co too low in energy beside many of their compounds, so one that has been made can seem unstable, most of all where that element is among its competing phases.", "r²SCAN can give a metal moments that are too large, or that the real one lacks, and can choose the wrong order."], "caution": "Some of these results are doubtful; see the notes after them.", "values": {"anisotropy_constant_MJ_per_m3": -0.093, "anisotropy_energy_meV_per_magnetic_atom": -0.033, "easy_plane_at_right_angles_to": "c", "direction_is_clear_of_the_k_point_error": true, "orbital_moments_μB": {"spins along c": {"Fe": 0.034, "Ni": 0.013}, "spins along a": {"Fe": 0.036, "Ni": 0.004}}}, "structure": {"cell": {"a": 6.104}, "sites": [["Ti", "4a", 0, 0, 0], ["Fe", "4c", 0.25, 0.25, 0.25], ["Ni", "4d", 0.75, 0.75, 0.75], ["Sn", "4b", 0.5, 0.5, 0.5]], "relaxed_in": "r²SCAN", "starting_structure": "a calculated one from the Open Quantum Materials Database"}, "ground_state": {"method": "r²SCAN", "program": "dft", "energy_above_hull_meV_per_atom": 150, "magnetic_order": "antiferromagnetic"}, "notes_on_the_results": {"notes": ["In the calculated order, spins are opposed in 2/3 of the Fe–Fe pairs at 4.32 Å and in none at 6.10 Å. The real crystal's pattern can be another.", "Spin–orbit coupling is added to the collinear state by second variation. In r²SCAN the spin moments within atomic spheres are Fe ±2.06, Ni ±0.10 μB.", "The spins lie in the plane at right angles to c. Along c they cost 0.0331 meV per magnetic atom more, so K = −0.093 MJ/m³, to within about 0.007 from the k-points and how they are summed. The order has less symmetry than the crystal, and this is for the domain whose spins are reversed by the shortest step along [011] and kept by that along [110].", "In meV per magnetic atom, the energy along a less that along c is made of −0.0214 from spin–orbit coupling in second variation with smearing, +0.0021 from removing the smearing and −0.0139 from the dipolar fields between the atoms (without a sample's shape). Half the change in each element's spin–orbit energy is Ti +0.0040, Fe −0.0603, Ni +0.0247, Sn +0.0098. That splits what two elements cause together equally between them, and would add up to the first part if second order were exact.", "Orbital moments are means over a site's atoms, projected on orthogonalised (Löwdin) atomic orbitals, in second variation, and positive where parallel to the atom's spin.", "The elements' parts nearly cancel, so second variation may be far off a self-consistent result.", "The dipolar part is summed over the spin density of the run without spin–orbit coupling. It leaves out each atom's field on itself, taking an atom to be all the points that lie nearest to it. With touching spheres as the atoms, it would be −0.0138 meV per magnetic atom, in place of −0.0139.", "In its projected form, r²SCAN sees the spin density only along the direction that is being tested, so a tilt of the spins away from that direction has no exchange field.", "The finest k-mesh has 3,456 points. The directions' energies are summed on it by tetrahedra, which have no smearing but converge more slowly with the k-mesh. The density, the spin and orbital moments and the elements' shares have a Gaussian smearing of 0.1 eV. The PAW data and the cutoff, of 561 eV, are the defaults of the DFT code.", "The remaining notes are on the crystal's structure and ground state.", "In its magnetic order, a distortion strains the crystal by up to 0.3%, which is averaged out in the structure that is given."]}, "run_times": {"this_property": ["r²SCAN single point (8 atoms, 432 k-points, spin-polarised): 41 s on 4 vCPUs (Intel Xeon).", "NumPy and SciPy, dipolar sum over the spin density: 6 s on 4 vCPUs (Intel Xeon).", "r²SCAN single point with force-theorem magnetic anisotropy, continued from the converged state (8 atoms, 432 k-points, 3,456-point k-mesh for the non-self-consistent bands, spin-polarised): 5.4 min on 4 vCPUs (Intel Xeon).", "Together these used 25 vCPU-minutes."]}}